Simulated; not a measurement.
{"formula": "Y3CoSn", "space_group": "P2_1/m", "property": "orbital make-up of the electronic states", "method": {"name": "r²SCAN, with Löwdin's projections of the states", "program": "our DFT code", "known_error": "In our tests on 61 crystals, our DFT code and VASP agreed within 0.05 eV on a centre and 1 point on a share nine times in ten, but another choice of orbitals often changes a share by 10 to 60% of itself, and typically moves a centre by 0.1 eV, or by 0.3 for an early metal's d and 0.7 for a metal's p."}, "notes": ["Our DFT code projects the states on free atoms' orbitals, made orthogonal by Löwdin's method, and our own script averages over energy, so counts and shares are approximate.", "A shell's centre is the mean energy of the middle 80% of its filled states, over all its element's atoms, and its marks are the means around their 10% and 90% points. Its count includes its share of the bonds, so a formally empty shell has one too.", "Energies are from the Fermi level, and states are counted down to −12 eV, or −17 for Y 4d, Sn 5s and Sn 5p. A shell may have gaps between its marks, so its centre is a mean and needn't be a level. Weight in a distant band can pull a mark far out, and the centre too.", "Densities of states are of both spins, and are converged to about 5%, except beside narrow peaks and in dips. Those at the Fermi level are averaged over about 0.1 eV, so beside a steep edge they take in its tail.", "The rest of the states lies in shells that aren't named, such as most elements' outer s, or in no orbital, as between the atoms. Most metals' empty p shells aren't projected on, so their neighbours' counts and shares take in part of that weight.", "The d shell of Y is wide enough to take in part of the neighbours' states, so its weight in the filled states and at the Fermi level can be too high.", "These states are calculated without spin–orbit coupling, which would split Sn 5p.", "The remaining notes are on the crystal's structure and ground state.", "r²SCAN puts the magnetic metals Cr, Fe and Co too low in energy beside many of their compounds, so one that has been made can seem unstable, most of all where that element is among its competing phases.", "r²SCAN can give a metal moments that are too large, or that the real one lacks, and can choose the wrong order."], "structure": {"cell": {"a": 8.106, "b": 4.409, "c": 8.178, "beta": 117.95}, "sites": [["Y", "2e", 0.0621, 0.25, 0.2145], ["Y", "2e", 0.3094, 0.25, 0.8876], ["Y", "2e", 0.6499, 0.25, 0.4231], ["Co", "2e", 0.0277, 0.25, 0.5347], ["Sn", "2e", 0.668, 0.25, 0.821]], "relaxed_in": "r²SCAN", "starting_structure": "a calculated one from the Alexandria database"}, "values": {"filled_shells": {"Y 4d": {"electrons_per_atom": 2.1, "centre_eV": -1.63, "lower_mark_eV": -4.2, "upper_mark_eV": -0.4}, "Co 3d": {"electrons_per_atom": 7.8, "centre_eV": -1.94, "lower_mark_eV": -3.4, "upper_mark_eV": -0.7}, "Sn 5s": {"electrons_per_atom": 1.3, "centre_eV": -7.54, "lower_mark_eV": -8.0, "upper_mark_eV": -6.0}, "Sn 5p": {"electrons_per_atom": 3.3, "centre_eV": -2.1, "lower_mark_eV": -3.4, "upper_mark_eV": -0.9}}, "states_at_the_fermi_level_per_eV_per_atom": 0.44, "mean_states_per_eV_per_atom_in_ranges_from_the_fermi_level": {"−1.5 to 0 eV": 0.92, "−0.3 to 0 eV": 0.47, "0 to 0.3 eV": 0.6, "0 to 1.5 eV": 0.85}, "shares_at_the_fermi_level_percent": {"Y 4d": 69, "Co 3d": 10, "Sn 5p": 7, "the rest": 14}, "states_at_the_fermi_level_per_eV_per_atom_of_its_element": {"Y 4d": 0.51, "Co 3d": 0.22, "Sn 5s": 0.01, "Sn 5p": 0.14}}, "ground_state": {"method": "r²SCAN", "program": "our DFT code", "energy_above_hull_meV_per_atom": 43, "magnetic_order": "ferromagnetic"}, "notes_on_the_results": {"notes": ["Within 1.5 eV of the Fermi level the density of states, per eV and atom and averaged over about 0.1 eV, is highest (1.29) at −0.75 eV. Within 1.5 eV of the Fermi level it is lowest (0.41) at −0.05 eV."]}, "run_times": {"this_property": ["Our DFT code, r²SCAN single point with density of states (10 atoms, 200 k-points, 1,215-point k-mesh for the density of states, spin-polarised): 93 s on 16 vCPUs (AMD EPYC)."]}}